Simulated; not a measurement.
{"formula": "RuIn3", "space_group": "P4_2/mnm", "property": "sound speeds, the Debye temperature, and rough estimates of the thermal conductivity", "method": {"name": "Christoffel's equation for sound, starting from the crystal as relaxed in revPBE", "program": "dft", "run_in": "revPBE", "by_quantity": ["Debye temperature, longitudinal speed of sound, transverse speed of sound: revPBE, from the elastic constants"], "in_general": "The elastic constants, from strained cells in the ground state's own method, give the speeds and the Debye temperature. Cahill's model gives the conductivity of a glass, and Slack's formula a rough one for the crystal, with no scattering calculated and the anharmonicity guessed from Poisson's ratio. In our test on 51 measured crystals, with r²SCAN's elastic constants, Slack's was typically off by a factor of 2.6, either way. The ground state's own program gives the stresses. Our own scripts fit the elastic constants to them, and apply the published formulas."}, "structure": {"cell": {"a": 7.132, "c": 7.417}, "sites": [["Ru", "4f", 0.1553, 0.1553, 0], ["In", "4c", 0, 0.5, 0], ["In", "8j", 0.344, 0.344, 0.2633]], "relaxed_in": "revPBE", "starting_structure": "a calculated one from the Materials Project"}, "values": {"longitudinal_sound_speed_of_a_polycrystal_in_km/s": 4.21, "shear_sound_speed_of_a_polycrystal_in_km/s": 2.42, "Debye_mean_of_the_sound_speeds_in_km/s": 2.68, "highest_sound_speed_in_any_direction_in_km/s": 4.43, "lowest_sound_speed_in_any_direction_in_km/s": 1.99, "acoustic_impedance_of_a_polycrystal_in_MRayl": 33.1, "Debye_temperature_from_the_elastic_constants_in_K": 278, "least_lattice_thermal_conductivity_at_300_K_by_Cahill's_model_in_W/(m_K)": 0.58, "lattice_thermal_conductivity_at_300_K_by_Slack's_formula_in_W/(m_K)": 5.0}, "notes_on_the_results": {"notes": ["Sound, from the elastic constants by the DFT code's revPBE: in a polycrystal 4.21 km/s lengthwise and 2.42 in shear, from a bulk modulus of 77.8 GPa, a shear modulus of 46.1 GPa and a density of 7.84 g/cm³. Its acoustic impedance is 33.1 MRayl.", "The three waves' speeds in km/s are 4.18, 2.70 and 2.64 along a; 3.62, 2.70 and 2.70 along c. Over all directions they range from 1.99 to 4.43.", "Debye temperature: 278 K, from a mean speed of 2.68 km/s, which is over the single crystal's directions and weights the slowest waves most.", "Cahill's model gives 0.58 W/(m K) at 300 K for the conductivity that its lattice would have as a glass, which is roughly the least that it could have.", "Slack's formula gives 5 W/(m K) at 300 K, for 16 atoms in the primitive cell and a Grüneisen parameter of 1.51, which is only guessed from Poisson's ratio, 0.25. No scattering of phonons was calculated."]}, "run_times": {"this_calculation": ["revPBE relaxation in a fixed cell for the elastic constants, 4 runs (16 atoms, 900 k-points): from 86 s (3 steps) to 4.7 min (4 steps) on 16 vCPUs, summing to 12 min."]}}